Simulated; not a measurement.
{"formula": "LaFeCoB2", "space_group": "I-4m2", "property": "optical response and colour of a metal", "method": {"name": "r²SCAN", "program": "dft", "known_error": "In our tests on 21 metals, its reflectance near 633 nm missed the measured one by 4 percentage points in the median, but by 19 to 28 in copper, TiN and AuAl₂, and in an earlier test by 38 in VN."}, "notes": ["The spectrum is that of independent particles, without local fields or spin–orbit coupling. The free electrons' damping isn't calculated, but taken as 0.1 eV. The transitions between bands are smeared by 0.1 eV, and their lifetimes, which would smooth peaks and dips, are left out.", "A reflectance is a flat surface's at normal incidence, and the colour is that of its mirror reflection in daylight. They and ε are means over polarisations. The film is free-standing and has that mean ε, and the sunlight is AM1.5G. The sphere is far smaller than the wavelength, and a value for a range is a mean over photon energy. The dip is the lowest clear local minimum from 390 to 750 nm, and its place is only rough.", "r²SCAN misplaces the f levels of La, so the transitions from or to them are unreliable.", "The lowest plasmon is taken as the first energy at which ε₁ rises through zero with an ε₂ under 2, or under 5 if that zero is sharp. The strongest peak of energy loss can lie far higher. Over 8 eV ε₁ often grazes zero, so the plasmon can be many eV wide, and another zero could have counted. Its energy hasn't been tested against measurement.", "The remaining notes are on the crystal's structure and ground state.", "r²SCAN puts the magnetic metals Cr, Fe and Co too low in energy beside many of their compounds, so one that has been made can seem unstable, most of all where that element is among its competing phases."], "structure": {"cell": {"a": 3.652, "c": 10.043}, "sites": [["La", "2a", 0, 0, 0], ["Fe", "2c", 0, 0.5, 0.25], ["Co", "2d", 0, 0.5, 0.75], ["B", "4e", 0, 0, 0.324]], "relaxed_in": "r²SCAN", "starting_structure": "a calculated one from the Open Quantum Materials Database"}, "values": {"unscreened_plasma_energy_of_free_electrons_eV": 2.66, "polarisation_of_plasmon_and_onset": "none, as they are those of the mean ε", "lowest_plasmon_eV": 13.65, "interband_onset_eV": null, "reflectance_percent": {"450 nm": 37, "550 nm": 42, "633 nm": 48, "650 nm": 49}, "permittivity_at_633_nm": {"ε1": 2.1, "ε2": 17}, "dip_in_reflectance": {"wavelength_nm": 460, "reflectance_percent": 36}, "interband_ε2": {"0.5 eV": 56, "0.75 eV": 30, "1 eV": 18, "1.25 eV": 16, "1.5 eV": 17, "2 eV": 16, "3 eV": 11, "5 eV": 7.3}, "colour_CIELAB": {"L*": 72, "a*": 4, "b*": 7, "C*": 8}, "sunlight_absorbed_by_an_opaque_piece_percent": 52, "daylight_through_a_10_nm_film_percent": 34, "width_of_hyperbolic_range_eV": 0.0, "absorption_of_a_small_sphere_in_water_um2_per_um3": {"400 to 700 nm": 16, "700 to 1350 nm": 6.3}, "mean_interband_ε2_from_800_to_2500_nm": 24}, "ground_state": {"method": "r²SCAN", "program": "dft", "energy_above_hull_meV_per_atom": 67, "magnetic_order": "none"}, "notes_on_the_results": {"notes": ["The free electrons' plasma energy is 2.66 eV (2.6 across c and 2.7 along c). The mean ε₁ first rises through zero at 0.28 eV, but with an ε₂ of 75 that is too damped to count as a plasmon. The lowest zero that is sharp, or has little loss, is the plasmon at 13.65 eV.", "Up to 8 eV, the mean ε₂ of the transitions between bands has local peaks of 63 at 0.4 eV and 14 at 3.8 eV. It is already over 1 at 0.3 eV, the lowest energy that is looked at, so no onset is given. A clear window, in which it stays under 1 just above the plasmon, is looked for only where the plasmon lies under 5 eV.", "At 633 nm, depending on the polarisation, it reflects 50% across c and 45% along c, a contrast of 5 points.", "The absorption of a small sphere of it in water has no strong, clear peak between 0.5 and 5 eV, but rises to 67 μm² per μm³ by 5 eV. The sphere's plasmon needs ε₁ near −3.5 and a small ε₂.", "From 3.81 eV to 5.48 eV, ε₁ is negative for one polarisation and positive for another, and that is the widest of several such stretches. But to count as hyperbolic it has to be larger in size than ε₂ in both, and no such range is 0.05 eV wide. Within that stretch it comes nearest at 5.00 eV, where ε is −2.6 + 6.3i across c and 4.5 + 9.3i along c."]}, "run_times": {"this_property": ["r²SCAN single point with independent-particle optics (5 atoms, 864 k-points, 70 bands, k·p interpolation between the k-points): 46 s on 4 vCPUs (AMD EPYC)."]}}